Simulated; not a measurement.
{"formula": "Ta2Ni3S8", "space_group": "Pbam", "property": "point defect", "of": {"defect": "Ta vacancy"}, "method": {"name": "HSE06 supercell at one k-point, with the atoms held where r²SCAN left them after a search in PBEsol, and corrected for its size", "program": "VASP 6.6.1, with our DFT code for the band gap and the permittivities, and pydefect 0.10.1 for the correction"}, "notes": ["Charges from +3 to −5 were calculated, in a supercell of 78 atoms whose images lie 10.0 Å apart. There, at one mean-value k-point, away from Γ, VASP relaxed 62 defect structures with PBEsol, and then, with r²SCAN, the best at each charge that the defect held. A relaxation stops, often at its first step in the second functional, once it is predicted to gain under 4 meV more in the first or 8 meV in the second, and that gain is counted. One that runs out of steps may have up to 50 meV left. The size correction (after Kumagai and Oba) uses a static permittivity of 12.1 to 17.7 by axis.", "VASP then ran HSE06 on six of the defect's structures and on the perfect cell, with the atoms held. Those are the states that were stable in r²SCAN or might become so, and the hybrid hasn't tested any other charge. The valence-band top is the perfect cell's highest level, moved by r²SCAN's step from its k-point to the true top, and the gap of 1.1 eV is HSE06's by our DFT code. These values leave out spin–orbit coupling, which hardly changes the ground state's gap."], "caution": "Some of these results are doubtful; see the notes after them.", "structure": {"cell": {"a": 10.36, "b": 14.264, "c": 3.327}, "sites": [["Ni", "2a", 0, 0, 0], ["Ni", "4g", 0.1484, 0.2681, 0], ["Ta", "4h", 0.1888, 0.8742, 0.5], ["S", "4g", 0.015, 0.8455, 0], ["S", "4g", 0.2122, -0.0002, 0], ["S", "4h", 0.0788, 0.3604, 0.5], ["S", "4h", 0.2321, 0.7086, 0.5]], "relaxed_in": "r²SCAN", "starting_structure": "a measured one from the Crystallography Open Database"}, "values": {"host_band_gap_eV": 1.09, "stable_charges": [1, -1, -2], "transition_levels": [{"charges": "+1/-1", "above_valence_band_eV": 0.79, "below_conduction_band_eV": 0.3}, {"charges": "-1/-2", "above_valence_band_eV": 1.06, "below_conduction_band_eV": 0.03}]}, "ground_state": {"method": "r²SCAN", "program": "our DFT code", "energy_above_hull_meV_per_atom": 0, "magnetic_order": "none"}, "notes_on_the_results": {"notes": ["As the Fermi level rises through the gap, the defect's charge goes from +1 to −1, then −2. (+1/−1) lies 0.79 eV above the valence-band top and 0.30 eV below the conduction-band bottom. It takes more than one electron at once (negative U), and there the charge 0 lies 0.12 eV higher. (−1/−2) lies 1.06 eV above the valence-band top and 0.03 eV below the conduction-band bottom.", "Counting from the valence-band top, the study from r²SCAN's energies, in the same gap, has (+2/+1) at 0.21 eV; (+1/0) at 0.32 eV; (0/−1) at 0.83 eV. Not all of that study's levels are settled.", "At a charge of −2, with one unpaired electron and 51% of the atoms' spin on two S, its 6 nearest S (at first 2.41 to 2.49 Å away) move by up to 0.5 Å inwards, and its 2 nearest Ni (at first 2.81 Å away) move about 0.2 Å outwards, and two S have formed a bond of 2.02 Å. At a charge of −1, with two unpaired electrons and 35% of the atoms' spin on one Ni, its 6 nearest S (at first 2.41 to 2.49 Å away) move by up to 0.5 Å inwards, and its 2 nearest Ni (at first 2.81 Å away) move about 0.2 Å outwards, and two S have formed a bond of 2.02 Å. At a charge of +1, one S atom nearby moves 2.9 Å, into the empty site, and then has 3 S at 2.10 to 2.18 Å.", "At a charge of −1, HSE06 leaves a force of 1.0 eV/Å, net of any in the perfect cell, on an atom, so that state might gain up to some tenths of an eV by relaxing.", "At a charge of −3 or above, the vacancy's holes can bond the anions around it in many ways. So further starting structures brought those anions together, or moved one towards the empty site. The most promising new structures, if any, were also relaxed in r²SCAN, and count where it finds them clearly lower. A still lower one isn't ruled out. This method has missed carriers that trap themselves on low-spin Co in its oxides, so it may miss one on Ni here, and a level near a band edge may in truth be deeper. That near the conduction-band bottom, and at so high a charge, (−1/−2) may not lie in the gap at all, given the error of the correction for the cell's size.", "Each charge's spin was chosen at a k-point that splits degenerate levels, and in PBEsol unless another came close there, so a higher one may be the true one. At a charge of +1 it has in effect become S on Ta's site beside a vacancy of S. No barrier to that change was calculated, so a plain vacancy may persist, with other levels. Only the nearest neighbours are listed, so longer bonds may be left out.", "The remaining notes are on the crystal's structure and ground state.", "At its size, the gap in r²SCAN is typically 20 to 40% too narrow, by our tests, and can be under half the real one."], "on_the_method": {"known_error": "This sort of defect wasn't checked systematically, but donors' levels deeper than 0.1 eV were 0.3 eV from measured ones on average, and anion vacancies' 0.5 eV."}}, "run_times": {"this_property": ["Our DFT code, HSE06 single point with band energies (26 atoms, 32 k-points, bands at 6 k-points): 5.5 min on 32 vCPUs (AMD EPYC).", "Our DFT code, HSE06 single point (26 atoms, 32 k-points): 3.2 min on 32 vCPUs (AMD EPYC).", "Our DFT code, r²SCAN single point with band energies (26 atoms, 40 k-points, bands at 4 k-points): 34 s on 4 vCPUs (AMD EPYC).", "Our DFT code, r²SCAN DFPT Γ-point phonons, permittivity and Born charges with their ground state (26 atoms, 60 k-points, 144-point k-mesh for the density and further k-points of its own for the field's response): 17 s on one H100 GPU.", "pydefect, finite-size charge corrections, 79 runs: 2 to 4 s each on 4 vCPUs, summing to 3.3 min.", "Its runs, timed or not, include those on the perfect crystal, and the semilocal search for the defect's structures."]}}